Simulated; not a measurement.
{"formula": "MgIrF6", "space_group": "R-3", "property": "Raman spectrum", "method": {"name": "harmonic modes at Γ, from force constants by displacements in r²SCAN", "program": "The DFT code, with our own scripts for the modes and their symmetries", "known_error": "In our tests on 11 magnets with a gap, ten of them with a U, half of 62 measured Raman lines were met within 1.2%, and nine in ten within 3.8%."}, "notes": ["Only a few kinds of bond are examined in naming a mode's motion, so it may also stretch others.", "Scattering by magnons is left out.", "The values leave out spin–orbit coupling.", "The remaining notes are on the crystal's structure and ground state.", "With spin–orbit coupling a gap in r²SCAN is usually too narrow, so it needn't be nearer the real one than the gap without.", "The magnetic orders were compared without spin–orbit coupling, which is strong on Ir, and can change which is lowest.", "r²SCAN can choose the wrong magnetic order, or give one to a crystal that really has none."], "caution": "The crystal's structure or ground state is in some doubt; see the notes after the results.", "values": {"lines_allowed_by_symmetry": 6, "strongest_line_cm-1": null, "strongest_line_percent_of_area": null, "strongest_line_efficiency_1e-9_per_cm_per_sr": null, "total_efficiency_1e-9_per_cm_per_sr": null, "lines": [{"frequency_cm-1": 132, "symmetry": "Eg", "kinetic_energy_and_motion": "F 100%"}, {"frequency_cm-1": 214, "symmetry": "Ag", "kinetic_energy_and_motion": "F 100%"}, {"frequency_cm-1": 244, "symmetry": "Ag", "kinetic_energy_and_motion": "F 100%"}, {"frequency_cm-1": 252, "symmetry": "Eg", "kinetic_energy_and_motion": "F 100%"}, {"frequency_cm-1": 406, "symmetry": "Eg", "kinetic_energy_and_motion": "F 100%; stretches Ir–F"}, {"frequency_cm-1": 652, "symmetry": "Ag", "kinetic_energy_and_motion": "F 100%; stretches Ir–F"}], "optical_modes_by_where_symmetry_allows_them": {"Raman": "3Ag + 3Eg", "infrared": "4Au + 4Eu"}}, "structure": {"cell": {"a": 5.025, "c": 13.673}, "sites": [["Mg", "3a", 0, 0, 0], ["Ir", "3b", 0, 0, 0.5], ["F", "18f", 0.0059, 0.3696, 0.2498]], "relaxed_in": "r²SCAN", "starting_structure": "a calculated one, made by putting other elements into a structure from the Materials Project or the Crystallography Open Database and relaxing it with the learned potential PET-OMat"}, "ground_state": {"method": "r²SCAN", "program": "dft", "energy_above_hull_meV_per_atom": 0, "magnetic_order": "ferromagnetic", "kind_of_order_is_decided_in_this_method": false}, "notes_on_the_results": {"notes": ["The lines' areas aren't calculated. The DFT code gives a magnet's only in a GGA, and in PBEsol without a U this one has no gap, or almost none.", "A separate calculation of its harmonic spectrum, by frozen waves, found no imaginary mode at its own wavevectors.", "The remaining notes are on the crystal's structure and ground state.", "The magnetic order is undecided, since the lowest states are too close to rank with confidence.", "The gap depends on the order: in r²SCAN and on the same k-points, another state, with opposed spins and no net moment, has a gap that is 0.06 eV wider.", "Without a U, the gap in r²SCAN of a compound with moments on an open d shell can be several times too narrow.", "Spin–orbit coupling takes the ground state's largest spin moment from 0.52 to 0.31 μB."]}, "run_times": {"this_property": ["r²SCAN finite-difference Γ-point phonons with their ground state (8 atoms, 432 k-points, spin-polarised): 1.9 min on 16 vCPUs (AMD EPYC).", "PBEsol single point (8 atoms, 98 k-points, spin-polarised): 7 s on 4 vCPUs (Intel Xeon).", "Together these used 31 vCPU-minutes."]}}